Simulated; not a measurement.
{"formula": "CuHg2AlTe4", "space_group": "Pmn2_1", "property": "infrared spectrum", "method": {"name": "r²SCAN+rVV10, from the harmonic vibrations at Γ and the Born charges, with the response to a field in r²SCAN", "program": "dft", "known_error": "In our tests of r²SCAN on 200 measured infrared and Raman lines of 41 crystals, half of the frequencies were within 1.6% and nine in ten within 7%, soft ones worst, but no intensity was compared with a measurement."}, "notes": ["By symmetry, the optical modes are 10A2, seen in Raman spectra alone; and 13A1 + 9B1 + 13B2, seen in both Raman and infrared spectra.", "Only a few kinds of bond are examined in naming a mode's motion, so it may also stretch others.", "The lines are at their harmonic, transverse frequencies. Stability away from Γ wasn't calculated. Intensities are areas, averaged over directions and for a mole of the formula as it's written. A relative one has the largest as 100, and is null where symmetry forbids the line. Brackets give the direction of the field that is absorbed. Only the main shares of the kinetic energy are given.", "The remaining notes are on the crystal's structure and ground state.", "The ground state's two gaps alone don't show whether spin–orbit coupling has inverted the bands.", "r²SCAN+rVV10 puts Cu's and Ag's filled d levels too high, so such a compound's gap is typically 0.6 to 1.1 eV too narrow, and can close.", "With spin–orbit coupling a gap in r²SCAN+rVV10 is usually too narrow, unless the bands are inverted, so it needn't be nearer the real one than the gap without."], "caution": "Some of these results are doubtful; see the notes after them.", "structure": {"cell": {"a": 8.758, "b": 7.67, "c": 7.291}, "sites": [["Cu", "2a", 0, 0.1577, 0], ["Hg", "4b", 0.2475, 0.3282, 0.4918], ["Al", "2a", 0, 0.8324, 0.4999], ["Te", "2a", 0, 0.1446, 0.6475], ["Te", "2a", 0, 0.8524, 0.1398], ["Te", "4b", 0.244, 0.3191, 0.1053]], "relaxed_in": "r²SCAN+rVV10", "starting_structure": "a calculated one from the Alexandria database"}, "values": {"infrared_active_lines": 35, "strongest_line_cm-1": 301, "its_intensity_km_per_mol": 237, "total_intensity_km_per_mol": 1308, "highest_polar_longitudinal_frequency_cm-1": 316, "lines": [{"frequency_cm-1": 20, "symmetry": "A2", "relative_intensity": null, "raman_active": true, "kinetic_energy": "Hg 74%, Te 26%"}, {"frequency_cm-1": 23, "symmetry": "A1 (∥ c)", "relative_intensity": 0, "raman_active": true, "kinetic_energy": "Hg 62%, Te 33%"}, {"frequency_cm-1": 29, "symmetry": "A2", "relative_intensity": null, "raman_active": true, "kinetic_energy": "Hg 80%, Te 19%"}, {"frequency_cm-1": 30, "symmetry": "B1 (∥ a)", "relative_intensity": 5, "raman_active": true, "kinetic_energy": "Hg 46%, Te 38%"}, {"frequency_cm-1": 32, "symmetry": "B1 (∥ a)", "relative_intensity": 0, "raman_active": true, "kinetic_energy": "Hg 70%, Te 26%"}, {"frequency_cm-1": 35, "symmetry": "A2", "relative_intensity": null, "raman_active": true, "kinetic_energy": "Hg 56%, Te 32%"}, {"frequency_cm-1": 40, "symmetry": "A2", "relative_intensity": null, "raman_active": true, "kinetic_energy": "Te 62%, Hg 18%"}, {"frequency_cm-1": 40, "symmetry": "B2 (∥ b)", "relative_intensity": 0, "raman_active": true, "kinetic_energy": "Hg 59%, Te 30%"}, {"frequency_cm-1": 42, "symmetry": "A1 (∥ c)", "relative_intensity": 0, "raman_active": true, "kinetic_energy": "Hg 61%, Te 29%"}, {"frequency_cm-1": 44, "symmetry": "B1 (∥ a)", "relative_intensity": 1, "raman_active": true, "kinetic_energy": "Hg 69%, Te 27%"}, {"frequency_cm-1": 46, "symmetry": "B2 (∥ b)", "relative_intensity": 0, "raman_active": true, "kinetic_energy": "Hg 70%, Te 26%"}, {"frequency_cm-1": 52, "symmetry": "A1 (∥ c)", "relative_intensity": 9, "raman_active": true, "kinetic_energy": "Te 46%, Hg 36%"}, {"frequency_cm-1": 63, "symmetry": "B2 (∥ b)", "relative_intensity": 0, "raman_active": true, "kinetic_energy": "Te 64%, Cu 27%"}, {"frequency_cm-1": 68, "symmetry": "A1 (∥ c)", "relative_intensity": 0, "raman_active": true, "kinetic_energy": "Te 59%, Cu 27%"}, {"frequency_cm-1": 89, "symmetry": "B2 (∥ b)", "relative_intensity": 23, "raman_active": true, "kinetic_energy": "Hg 52%, Te 34%"}, {"frequency_cm-1": 97, "symmetry": "A2", "relative_intensity": null, "raman_active": true, "kinetic_energy": "Te 76%, Cu 16%"}, {"frequency_cm-1": 101, "symmetry": "B2 (∥ b)", "relative_intensity": 5, "raman_active": true, "kinetic_energy": "Te 58%, Cu 20%, Hg 17%"}, {"frequency_cm-1": 110, "symmetry": "A1 (∥ c)", "relative_intensity": 11, "raman_active": true, "kinetic_energy": "Hg 47%, Te 43%"}, {"frequency_cm-1": 112, "symmetry": "B1 (∥ a)", "relative_intensity": 19, "raman_active": true, "kinetic_energy": "Te 50%, Hg 25%, Cu 23%"}, {"frequency_cm-1": 115, "symmetry": "A1 (∥ c)", "relative_intensity": 13, "raman_active": true, "kinetic_energy": "Te 50%, Hg 27%, Cu 21%"}, {"frequency_cm-1": 117, "symmetry": "B2 (∥ b)", "relative_intensity": 4, "raman_active": true, "kinetic_energy": "Te 61%, Hg 22%"}, {"frequency_cm-1": 118, "symmetry": "A2", "relative_intensity": null, "raman_active": true, "kinetic_energy": "Te 74%, Hg 26%"}, {"frequency_cm-1": 121, "symmetry": "B1 (∥ a)", "relative_intensity": 10, "raman_active": true, "kinetic_energy": "Te 93%"}, {"frequency_cm-1": 124, "symmetry": "B1 (∥ a)", "relative_intensity": 25, "raman_active": true, "kinetic_energy": "Te 76%, Hg 21%"}, {"frequency_cm-1": 127, "symmetry": "A1 (∥ c)", "relative_intensity": 8, "raman_active": true, "kinetic_energy": "Te 93%"}, {"frequency_cm-1": 129, "symmetry": "B2 (∥ b)", "relative_intensity": 20, "raman_active": true, "kinetic_energy": "Te 84%, Hg 15%"}, {"frequency_cm-1": 132, "symmetry": "B2 (∥ b)", "relative_intensity": 2, "raman_active": true, "kinetic_energy": "Te 88%"}, {"frequency_cm-1": 132, "symmetry": "A2", "relative_intensity": null, "raman_active": true, "kinetic_energy": "Te 79%, Hg 20%"}, {"frequency_cm-1": 138, "symmetry": "A1 (∥ c)", "relative_intensity": 14, "raman_active": true, "kinetic_energy": "Te 91%"}, {"frequency_cm-1": 140, "symmetry": "A1 (∥ c)", "relative_intensity": 15, "raman_active": true, "kinetic_energy": "Te 93%"}, {"frequency_cm-1": 143, "symmetry": "A2", "relative_intensity": null, "raman_active": true, "kinetic_energy": "Te 57%, Cu 32%"}, {"frequency_cm-1": 148, "symmetry": "B2 (∥ b)", "relative_intensity": 3, "raman_active": true, "kinetic_energy": "Te 88%"}, {"frequency_cm-1": 149, "symmetry": "B1 (∥ a)", "relative_intensity": 0, "raman_active": true, "kinetic_energy": "Te 75%, Hg 20%"}, {"frequency_cm-1": 154, "symmetry": "B1 (∥ a)", "relative_intensity": 3, "raman_active": true, "kinetic_energy": "Te 52%, Cu 43%", "motion": "stretches Cu–Te"}, {"frequency_cm-1": 155, "symmetry": "A2", "relative_intensity": null, "raman_active": true, "kinetic_energy": "Te 64%, Cu 27%", "motion": "stretches Cu–Te"}, {"frequency_cm-1": 159, "symmetry": "A1 (∥ c)", "relative_intensity": 4, "raman_active": true, "kinetic_energy": "Cu 53%, Te 46%", "motion": "stretches Cu–Te"}, {"frequency_cm-1": 160, "symmetry": "B2 (∥ b)", "relative_intensity": 0, "raman_active": true, "kinetic_energy": "Te 53%, Cu 47%", "motion": "stretches Cu–Te"}, {"frequency_cm-1": 168, "symmetry": "B2 (∥ b)", "relative_intensity": 6, "raman_active": true, "kinetic_energy": "Cu 58%, Te 41%", "motion": "stretches Cu–Te"}, {"frequency_cm-1": 169, "symmetry": "A1 (∥ c)", "relative_intensity": 0, "raman_active": true, "kinetic_energy": "Cu 55%, Te 43%", "motion": "stretches Cu–Te"}, {"frequency_cm-1": 289, "symmetry": "A1 (∥ c)", "relative_intensity": 41, "raman_active": true, "kinetic_energy": "Al 87%", "motion": "stretches Al–Te"}, {"frequency_cm-1": 292, "symmetry": "B2 (∥ b)", "relative_intensity": 84, "raman_active": true, "kinetic_energy": "Al 88%", "motion": "stretches Al–Te"}, {"frequency_cm-1": 301, "symmetry": "B1 (∥ a)", "relative_intensity": 100, "raman_active": true, "kinetic_energy": "Al 89%", "motion": "stretches Al–Te"}, {"frequency_cm-1": 301, "symmetry": "A1 (∥ c)", "relative_intensity": 87, "raman_active": true, "kinetic_energy": "Al 88%", "motion": "stretches Al–Te"}, {"frequency_cm-1": 305, "symmetry": "A2", "relative_intensity": null, "raman_active": true, "kinetic_energy": "Al 89%", "motion": "stretches Al–Te"}, {"frequency_cm-1": 313, "symmetry": "B2 (∥ b)", "relative_intensity": 33, "raman_active": true, "kinetic_energy": "Al 89%", "motion": "stretches Al–Te"}]}, "ground_state": {"method": "r²SCAN+rVV10", "program": "dft", "energy_above_hull_meV_per_atom": 7, "magnetic_order": "none"}, "notes_on_the_results": {"notes": ["The second strongest line, at 301 cm⁻¹, is 87% as strong as the strongest, so a small error could make them change places.", "The Born charges, as means over directions and each element's atoms, are 0.80 for Cu, 2.67 for Hg, 2.38 for Al and −2.13 for Te. A line's dipole needn't follow from the mean Born charges, since their principal values run from −2.89 to −1.30 for Te.", "The lowest vibration at Γ, at 20 cm⁻¹, is too near zero to tell whether the crystal would distort.", "Spin–orbit coupling may invert the bands, and these values, which leave it out, could then be far off."]}, "run_times": {"this_property": ["r²SCAN+rVV10 finite-difference Γ-point phonons with their ground state (16 atoms, 96 k-points): 8.4 min on 16 vCPUs (AMD EPYC).", "r²SCAN DFPT permittivity and Born charges with their ground state (16 atoms, 96 k-points, further k-points of its own for the field's response): 2.9 min on 16 vCPUs (AMD EPYC).", "Together these used 3.0 vCPU-hours."]}}